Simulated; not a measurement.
{"formula": "Rb2SiS4", "space_group": "C2/m", "property": "spin–orbit splittings at the band edges", "method": {"name": "r²SCAN with spin–orbit coupling", "program": "dft", "known_error": "In our tests on 11 semiconductors with no atom heavier than tellurium, r²SCAN's split-off energies were typically 5% under the measured ones (in Carrier and Wei, arXiv:cond-mat/0403409), while its gaps are usually too narrow, and its spin splittings have had only one test against measurement (Sakano et al., arXiv:1205.3005)."}, "notes": ["The bands, and so the gap, were made self-consistent with spin–orbit coupling, with no atom moved.", "The crystal has an inversion, which with time reversal keeps every level twofold, so no band's spins are split.", "Coordinates of k are in the reciprocal axes of the conventional cell.", "The remaining notes are on the crystal's structure and ground state.", "The gap in r²SCAN+rVV10 is typically 20 to 30% too narrow, by our tests."], "structure": {"cell": {"a": 14.055, "b": 7.068, "c": 9.361, "beta": 122.52}, "sites": [["Rb", "4i", 0.0861, 0, 0.3494], ["Rb", "4i", 0.3383, 0, 0.2106], ["Si", "4i", 0.3416, 0, 0.793], ["S", "4i", 0.1829, 0, 0.7568], ["S", "4i", 0.3741, 0, 0.6035], ["S", "8j", 0.085, 0.2562, 0.0374]], "relaxed_in": "r²SCAN+rVV10", "starting_structure": "a guess, made by putting other elements into another crystal's structure, and relaxing or resizing it with learned potentials"}, "values": {"r²SCAN_gap_without_the_coupling_eV": 2.83, "r²SCAN_gap_with_the_coupling_eV": 2.83, "valence_top_at": "zone-boundary point k = (1, 0, 0)", "conduction_bottom_at": "zone-boundary point k = (1, 0, −0.5)", "valence_spin_splitting_meV": 0, "valence_spin_splitting_coefficient_α_eV_Å": 0, "conduction_spin_splitting_meV": 0, "conduction_spin_splitting_coefficient_α_eV_Å": 0}, "ground_state": {"method": "r²SCAN+rVV10", "program": "dft", "energy_above_hull_meV_per_atom": 0, "magnetic_order": "none"}, "notes_on_the_results": {"notes": ["Without the coupling, neither edge is a threefold level that lies clear of the other bands, so no split-off energy is given."]}, "run_times": {"this_property": ["r²SCAN single point (14 atoms, 30 k-points): 7 s on 4 vCPUs (AMD EPYC).", "r²SCAN single point (14 atoms, 108 k-points): 10 s on 16 vCPUs (AMD EPYC).", "r²SCAN single point with band energies (14 atoms, 30 k-points, bands at 74 k-points): 8 s on 16 vCPUs (AMD EPYC).", "r²SCAN single point with band energies (14 atoms, 30 k-points, bands at 28 k-points): 9 s on 4 vCPUs (AMD EPYC).", "r²SCAN+SOC single point with band energies (14 atoms, 30 k-points, with a search for the band edges over many further k-points): 15 s on 16 vCPUs (AMD EPYC).", "Together these used 9.9 vCPU-minutes."]}}